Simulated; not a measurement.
{"formula": "C13H15F5OZn", "space_group": "P-1", "property": "refractive index and optical absorption", "method": {"name": "r²SCAN+rVV10 by independent particles, moved to HSE06's gap, without excitons, local fields, phonons or spin–orbit coupling", "program": "dft", "known_error": "In our tests on three crystals of molecules or rare-gas atoms the refractive index was 6 to 9% too high, partly because their relaxed cells are denser than the measured ones."}, "notes": ["Local fields, which are strong in a molecule or a molecular ion, would lower the index most along its bonds, and can halve the birefringence, though they hardly changed a carbonate's.", "The onsets rest on HSE06's gap, which is too narrow in such crystals, and leave out excitons, which lower a real edge and so take back much of that error, or reverse it. In our two tests, that gap lay 0.3 and 0.4 eV above the measured edge of absorption.", "Coordinates of k are in the reciprocal axes of the conventional cell.", "The remaining notes are on the crystal's structure and ground state.", "In a crystal of molecules, the gap in r²SCAN+rVV10 was typically 35 to 45% narrower than by G₀W₀ in our tests."], "values": {"refractive_index_at_long_wavelengths": 1.62, "electronic_permittivity": 2.63, "refractive_index_at_589_nm": 1.65, "refractive_index_at_589_nm_by_polarisation": {"at 26° from c": 1.52, "at 4° from a": 1.69, "at 48° from b": 1.72}, "birefringence_at_long_wavelengths": 0.175, "birefringence_at_589_nm": 0.194, "abbe_number": 36, "onset_of_direct_absorption_at_1_per_μm_eV": 5.5, "onset_above_band_gap_eV": 0.05, "onset_of_direct_absorption_at_10_per_μm_eV": 5.52, "direct_absorption_at_589_nm_per_μm": 0, "efficiency_of_an_ideal_solar_cell_0.5_μm_thick_by_direct_absorption_percent": 0.0}, "structure": {"cell": {"a": 7.581, "b": 9.269, "c": 10.746, "alpha": 112.14, "beta": 100.63, "gamma": 99.38}, "sites": [["Zn", "2i", 0.0629, 0.161, 0.1121], ["H", "2i", 0.028, 0.1833, 0.6856], ["H", "2i", 0.0978, 0.72, 0.0456], ["H", "2i", 0.0549, 0.4082, 0.9116], ["H", "2i", 0.1807, 0.6717, 0.1844], ["H", "2i", 0.1564, 0.0951, 0.3751], ["H", "2i", 0.1758, 0.0066, 0.7524], ["H", "2i", 0.2499, 0.0162, 0.2312], ["H", "2i", 0.2965, 0.9593, 0.3693], ["H", "2i", 0.2992, 0.3338, 0.9992], ["H", "2i", 0.2874, 0.3797, 0.7843], ["H", "2i", 0.4462, 0.1235, 0.0339], ["H", "2i", 0.3959, 0.2228, 0.7192], ["H", "2i", 0.3926, 0.7229, 0.9749], ["H", "2i", 0.4803, 0.5979, 0.133], ["H", "2i", 0.5157, 0.0883, 0.8789], ["C", "2i", -0.0163, 0.154, 0.7665], ["C", "2i", 0.0199, 0.4573, 0.3154], ["C", "2i", 0.0609, 0.6989, 0.1325], ["C", "2i", 0.0761, 0.6111, 0.4225], ["C", "2i", 0.1426, 0.3743, 0.2593], ["C", "2i", 0.1466, 0.1058, 0.8354], ["C", "2i", 0.1882, 0.9873, 0.3064], ["C", "2i", 0.2643, 0.6866, 0.4767], ["C", "2i", 0.3287, 0.4538, 0.3167], ["C", "2i", 0.3259, 0.2408, 0.9099], ["C", "2i", 0.3921, 0.6077, 0.4235], ["C", "2i", 0.3839, 0.3159, 0.8147], ["C", "2i", 0.4826, 0.1786, 0.9657], ["O", "2i", 0.0958, 0.0447, 0.9312], ["F", "2i", 0.0468, 0.3123, 0.5258], ["F", "2i", 0.1639, 0.6126, 0.7332], ["F", "2i", 0.3222, 0.8342, 0.5799], ["F", "2i", 0.427, 0.3201, 0.5233], ["F", "2i", 0.4578, 0.38, 0.2707]], "relaxed_in": "r²SCAN+rVV10", "starting_structure": "a measured one from the Crystallography Open Database"}, "ground_state": {"method": "r²SCAN+rVV10", "program": "dft", "energy_above_hull_meV_per_atom": 272, "magnetic_order": "none"}, "notes_on_the_results": {"notes": ["Every transition is moved up by 0.91 eV, which makes the least direct gap 5.50 eV, as in HSE06. The band gap in HSE06 is 5.45 eV, and without phonons nothing is absorbed between the two.", "The transition across r²SCAN+rVV10's least direct gap, at a point near k = (0.1, 0.47, −0.01), is weak: its Kane energy 2|p|²/m is 0.28 eV, as a mean over polarisations. The first transition at that point whose mean Kane energy is 1 eV or more lies 0.16 eV higher. But absorption is strong just above that gap, so the transition across the least direct gap doesn't describe the edge.", "Some polarisation reaches 1 per μm at 5.50 eV, and at 5.76 eV all of them do, a spread of 0.26 eV. The first polarisation lies at 5° from a and the last at 24° from c, 83° apart.", "Up to 12 eV, the mean ε₂, smoothed by 0.1 eV, has peaks of 2.8 at 5.8 eV and 4.0 at 6.2 eV.", "The remaining notes are on the crystal's structure and ground state.", "Its volume ends 8% smaller than in the measured structure from which it began. The calculation leaves out thermal and zero-point expansion."]}, "run_times": {"this_property": ["HSE06 single point with band energies (70 atoms, 12 k-points, bands at 8 k-points): 37 s on 32 vCPUs (Intel Xeon).", "r²SCAN+rVV10 single point with independent-particle optics (70 atoms, 36 k-points, 284 bands, k·p interpolation between the k-points): 58 s on 16 vCPUs (AMD EPYC).", "r²SCAN+rVV10 single point with independent-particle optics (70 atoms, 36 k-points, 1 k-point for the optics, 112 empty bands): 46 s on 16 vCPUs (AMD EPYC).", "Together these used 47 vCPU-minutes."]}}